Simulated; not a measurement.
{"formula": "NiCr3(PO4)4", "space_group": "Pm", "property": "electronic permittivity and Born charges", "method": {"name": "HSE06 perturbation theory, with the ions held, on the structure from r²SCAN+U (U = 2.4 eV on Ni and 1 eV on Cr), in its magnetic order", "program": "dft", "known_error": "In our tests of HSE06 on 15 magnetic insulators, beside four in which it gave no value or didn't finish, the electronic permittivity was typically 6% from the measured one, and no crystal's mean error was much over 10%, except in two compounds of Eu, whose values were 20 and 51% too high."}, "notes": ["The indices and the reflectance, at normal incidence, hold well below the gap and above the vibrations, and the polarisability is by Clausius and Mossotti's relation. A single permittivity is a mean over directions, and the single index and the reflectance follow from the mean electronic permittivity. The principal indices are listed lowest first, and the birefringence is their spread.", "Tensors have x along a and y in the plane of a and b, and a Born tensor is that of the atom at its site's listed position, with a row for each direction of the field. An element's sites are numbered in the structure's order.", "The structure's stability wasn't tested in HSE06.", "The remaining notes are on the crystal's structure and ground state.", "In our tests on oxides, the gap in r²SCAN with a U missed measured ones by 0.5 eV on average, and was about as often too wide as too narrow.", "r²SCAN+U can choose the wrong magnetic order, or give one to a crystal that really has none."], "caution": "Some of these results are doubtful; see the notes after them.", "structure": {"cell": {"a": 4.692, "b": 5.639, "c": 9.756, "beta": 90.37}, "sites": [["Ni", "1a", 0.0305, 0, -0.0021], ["Cr", "1a", 0.4252, 0, 0.5012], ["Cr", "1b", 0.528, 0.5, 0.0453], ["Cr", "1b", 0.9223, 0.5, 0.5406], ["P", "1a", 0.5611, 0, 0.1843], ["P", "1a", 0.8638, 0, 0.6826], ["P", "1b", 0.0955, 0.5, 0.8627], ["P", "1b", 0.3586, 0.5, 0.359], ["O", "1a", 0.1809, 0, 0.6566], ["O", "1a", 0.2443, 0, 0.1679], ["O", "1a", 0.6506, 0, 0.3333], ["O", "1a", 0.7979, 0, 0.8318], ["O", "1b", 0.1462, 0.5, 0.7102], ["O", "1b", 0.2884, 0.5, 0.2074], ["O", "1b", 0.6769, 0.5, 0.3815], ["O", "1b", 0.7797, 0.5, 0.8922], ["O", "2c", 0.2574, 0.2942, 0.9389], ["O", "2c", 0.2071, 0.2897, 0.4364], ["O", "2c", 0.7047, 0.2154, 0.1058], ["O", "2c", 0.709, 0.2103, 0.6034]], "relaxed_in": "r²SCAN+U (U = 2.4 eV on Ni and 1 eV on Cr)", "starting_structure": "a calculated one from the Materials Project"}, "values": {"electronic_permittivity": 4.02, "refractive_index": 2.0, "principal_refractive_indices": [1.9, 1.961, 2.142], "birefringence": 0.242, "reflectance_below_the_gap": 0.112, "electronic_polarisability_Å3_per_formula_unit": 30.9, "electronic_permittivity_tensor": [[3.66, 0, 0.09], [0, 4.59, 0], [0.09, 0, 3.8]], "born_charges_e": [{"site": "Ni", "mean": 2.29, "tensor": [[2.3, 0, -0.21], [0, 2.55, 0], [0.28, 0, 2.02]]}, {"site": "Cr1", "mean": 3.43, "tensor": [[3.41, 0, 0.17], [0, 3.32, 0], [-0.31, 0, 3.56]]}, {"site": "Cr2", "mean": 4.07, "tensor": [[3.68, 0, -0.32], [0, 4.89, 0], [-0.62, 0, 3.62]]}, {"site": "Cr3", "mean": 3.54, "tensor": [[3.46, 0, -0.02], [0, 3.53, 0], [0.33, 0, 3.62]]}, {"site": "P1", "mean": 4.37, "tensor": [[2.53, 0, 0.22], [0, 6.54, 0], [0.2, 0, 4.04]]}, {"site": "P2", "mean": 3.84, "tensor": [[3.72, 0, 0.58], [0, 3.29, 0], [-0.36, 0, 4.52]]}, {"site": "P3", "mean": 3.78, "tensor": [[4.61, 0, 0.78], [0, 1.82, 0], [-0.3, 0, 4.91]]}, {"site": "P4", "mean": 3.82, "tensor": [[3.58, 0, -0.49], [0, 3.26, 0], [0.33, 0, 4.62]]}, {"site": "O1", "mean": -1.8, "tensor": [[-2.62, 0, 0.78], [0, -0.98, 0], [1.1, 0, -1.8]]}, {"site": "O2", "mean": -1.48, "tensor": [[-1.66, 0, -0.36], [0, -1.48, 0], [-0.41, 0, -1.29]]}, {"site": "O3", "mean": -1.85, "tensor": [[-0.95, 0, 0.03], [0, -1.37, 0], [0.14, 0, -3.22]]}, {"site": "O4", "mean": -1.76, "tensor": [[-1.15, 0, -0.29], [0, -1.15, 0], [-0.02, 0, -2.97]]}, {"site": "O5", "mean": -1.95, "tensor": [[-1.26, 0, -0.44], [0, -0.9, 0], [-0.26, 0, -3.69]]}, {"site": "O6", "mean": -1.82, "tensor": [[-1.17, 0, 0.43], [0, -0.88, 0], [0.24, 0, -3.39]]}, {"site": "O7", "mean": -1.77, "tensor": [[-2.54, 0, -0.81], [0, -0.99, 0], [-1.03, 0, -1.77]]}, {"site": "O8", "mean": -1.89, "tensor": [[-3.11, 0, 1.06], [0, -0.71, 0], [1.29, 0, -1.86]]}, {"site": "O9", "mean": -1.52, "tensor": [[-1.72, -0.07, -0.65], [-0.46, -1.42, -0.19], [-0.59, -0.03, -1.43]]}, {"site": "O10", "mean": -1.84, "tensor": [[-1.7, 0.36, 0.48], [0.39, -2.36, 0.41], [0.44, 0.28, -1.47]]}, {"site": "O11", "mean": -2.18, "tensor": [[-1.28, 0.6, 0.13], [0.31, -4.18, 1.21], [0.27, 0.5, -1.08]]}, {"site": "O12", "mean": -1.87, "tensor": [[-1.72, -0.34, -0.51], [-0.33, -2.41, 0.45], [-0.43, 0.29, -1.47]]}]}, "ground_state": {"method": "r²SCAN+U", "program": "dft", "energy_above_hull_meV_per_atom": 46, "magnetic_order": "antiferromagnetic"}, "notes_on_the_results": {"notes": ["For one entry of the Born tensor of the site P1, r²SCAN+U gives 1.31 e and HSE06 gives 4.04 e. So large a difference is rare in our runs, and either calculation's Born charges may be far off, as may any figure that rests on them.", "Where the gap without exact exchange is narrow or closed, as it is here, HSE06's electronic permittivity can be far off."]}, "run_times": {"this_property": ["HSE06 single point (48 atoms, 16 k-points, spin-polarised): 40 min on 16 vCPUs (Intel Xeon).", "HSE06 DFPT permittivity and Born charges with their ground state (48 atoms, 16 k-points, further k-points of its own for the field's response, spin-polarised): 20 min on 32 vCPUs (Intel Xeon).", "Together these used 21 vCPU-hours."]}}